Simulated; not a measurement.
{"formula": "YbPt", "space_group": "Pnma", "property": "orbital make-up of the electronic states", "method": {"name": "r²SCAN, with Löwdin's projections of the states", "program": "our DFT code", "known_error": "In our tests on 61 crystals, our DFT code and VASP agreed within 0.05 eV on a centre and 1 point on a share nine times in ten, but another choice of orbitals often changes a share by 10 to 60% of itself, and typically moves a centre by 0.1 eV, or by 0.3 for an early metal's d and 0.7 for a metal's p."}, "notes": ["Our DFT code projects the states on free atoms' orbitals, made orthogonal by Löwdin's method, and our own script averages over energy, so counts and shares are approximate.", "A shell's centre is the mean energy of the middle 80% of its filled states, over all its element's atoms, and its marks are the means around their 10% and 90% points. Its count includes its share of the bonds, so a formally empty shell has one too.", "Energies are from the Fermi level, and states are counted down to −12 eV, or −17 for Yb 5d. A shell may have gaps between its marks, so its centre is a mean and needn't be a level. Weight in a distant band can pull a mark far out, and the centre too.", "Densities of states are of both spins, and are converged to about 5%, except beside narrow peaks and in dips. Those at the Fermi level are averaged over about 0.1 eV, so beside a steep edge they take in its tail.", "The rest of the states lies in shells that aren't named, such as most elements' outer s, or in no orbital, as between the atoms. Most metals' empty p shells aren't projected on, so their neighbours' counts and shares take in part of that weight.", "The d shell of Yb is wide enough to take in part of the neighbours' states, so its weight in the filled states and at the Fermi level can be too high.", "These states are calculated without spin–orbit coupling, which would split Pt 5d and Yb 4f.", "The remaining notes are on the crystal's structure and ground state.", "A real form can lie above another if it is made at high pressure or temperature. DFT can also misrank two forms, as r²SCAN puts rutile above anatase, and hcp Co above bcc.", "r²SCAN binds trivalent Yb too weakly, by about 0.6 eV for each Yb atom beyond its usual error, and divalent YbCl₂ by 0.4, in our tests against measurement. It also puts Yb's filled 4f levels too high, which narrows the gap of a compound of divalent Yb or closes it.", "r²SCAN can give a metal moments that are too large, or that the real one lacks, and can choose the wrong order."], "caution": "The crystal's structure or ground state is in some doubt; see the notes after the results.", "structure": {"cell": {"a": 7.158, "b": 4.333, "c": 5.603}, "sites": [["Yb", "4c", 0.1807, 0.25, 0.1364], ["Pt", "4c", 0.0412, 0.25, 0.6508]], "relaxed_in": "r²SCAN", "starting_structure": "a measured one from the Crystallography Open Database"}, "values": {"filled_shells": {"Yb 5d": {"electrons_per_atom": 1.8, "centre_eV": -2.96, "lower_mark_eV": -5.1, "upper_mark_eV": -0.7}, "Yb 4f": {"electrons_per_atom": 13.5, "centre_eV": -0.84, "lower_mark_eV": -1.3, "upper_mark_eV": -0.4}, "Pt 5d": {"electrons_per_atom": 9.1, "centre_eV": -3.08, "lower_mark_eV": -4.3, "upper_mark_eV": -1.7}}, "states_at_the_fermi_level_per_eV_per_atom": 2.19, "mean_states_per_eV_per_atom_in_ranges_from_the_fermi_level": {"−1.5 to 0 eV": 4.6, "−0.3 to 0 eV": 1.32, "0 to 0.3 eV": 0.97, "0 to 1.5 eV": 0.59}, "shares_at_the_fermi_level_percent": {"Yb 4f": 86, "Yb 5d": 7, "Pt 5d": 3, "the rest": 4}, "states_at_the_fermi_level_per_eV_per_atom_of_its_element": {"Yb 5d": 0.31, "Yb 4f": 3.75, "Pt 5d": 0.15}}, "ground_state": {"method": "r²SCAN", "program": "our DFT code", "energy_above_hull_meV_per_atom": 7, "magnetic_order": "antiferromagnetic", "kind_of_order_is_decided_in_this_method": false}, "notes_on_the_results": {"notes": ["Within 1.5 eV of the Fermi level the density of states, per eV and atom and averaged over about 0.1 eV, is highest (17.23) at −0.95 eV. It stays above half of that from −1.03 to −0.83 eV. Within 1.5 eV of the Fermi level it is lowest (0.43) at +0.80 eV.", "The remaining notes are on the crystal's structure and ground state.", "Its volume ends 5% larger than in the measured structure from which it began, which is beyond the usual error.", "The crystal lies 7 meV per atom above another structure of this formula, one built by analogy with a form of CePt, in space group Cmcm.", "The magnetic order is undecided, since the lowest states are too close to rank with confidence.", "Spin–orbit coupling takes the ground state's largest spin moment from 0.41 to 0.28 μB."]}, "run_times": {"this_property": ["Our DFT code, r²SCAN single point with density of states (16 atoms, 5×5×5 k-mesh, 900-point k-mesh for the density of states, spin-polarised): 8.2 min on 16 vCPUs (AMD EPYC)."]}}